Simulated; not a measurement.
{"formula": "La3Ni2RhPt6", "space_group": "R-3m", "property": "electric field gradients and quadrupole couplings", "method": {"name": "r²SCAN", "program": "our DFT code", "known_error": "These runs use our DFT code's usual PAW data, as the ground state did."}, "notes": ["The gradients are for atoms at rest. Vzz is the tensor's principal value of largest size. A coupling is the size of eQVzz/h, for the isotope's tabulated quadrupole moment Q (Stone, IAEA, INDC(NDS)-0833, 2021). A site's number counts its element's sites in the structure's order.", "Spin–orbit coupling is left out, which can move the gradients at and beside Pt. In our tests it moved some heavy elements' by next to nothing, and Bi's in Bi₂Se₃ by over half.", "We haven't compared a gradient at Pt with measurement, so the known error doesn't cover it.", "The gradients are those of the magnetic state, whose order, uneven filling of the orbitals or slight distortion can give a site a gradient or an asymmetry that the structure's symmetry forbids. Where it makes a site's atoms differ, the largest is given. An NQR line leaves out the hyperfine field of that order, which would split it.", "The remaining notes are on the crystal's structure and ground state.", "r²SCAN can give a metal moments that are too large, or that the real one lacks, and can choose the wrong order."], "caution": "Some of these results are doubtful; see the notes after them.", "values": {"sites": {"La1": {"Vzz_1e21_V_per_m2": 12.5, "asymmetry": 0.0, "isotope": "139La", "quadrupole_coupling_size_MHz": 62.3, "highest_NQR_line_MHz": 13.3}, "La2": {"Vzz_1e21_V_per_m2": -1.9, "asymmetry": 0.0, "isotope": "139La", "quadrupole_coupling_size_MHz": 9.46, "highest_NQR_line_MHz": 2.03}, "Ni": {"Vzz_1e21_V_per_m2": 1.37, "asymmetry": 0.0, "isotope": "61Ni", "quadrupole_coupling_size_MHz": 5.38, "highest_NQR_line_MHz": 2.69}, "Rh": {"Vzz_1e21_V_per_m2": -9.41, "asymmetry": 0.0}, "Pt": {"Vzz_1e21_V_per_m2": -26.5, "asymmetry": 0.3, "Vzz_axis": "at 46° to its shortest bond (to Ni)"}}}, "structure": {"cell": {"a": 5.418, "c": 25.889}, "sites": [["La", "3a", 0, 0, 0], ["La", "6c", 0, 0, 0.1406], ["Ni", "6c", 0, 0, 0.333], ["Rh", "3b", 0, 0, 0.5], ["Pt", "18h", 0.1661, 0.8339, 0.2547]], "relaxed_in": "r²SCAN", "starting_structure": "a calculated one from the Open Quantum Materials Database"}, "ground_state": {"method": "r²SCAN", "program": "our DFT code", "energy_above_hull_meV_per_atom": 10, "magnetic_order": "antiferromagnetic"}, "notes_on_the_results": {"notes": ["By Löwdin's projections in our DFT code, Pt's d orbitals hold 8.96 electrons, and dxy + dx²−y² − (dxz + dyz)/2 − dz² is +0.10, with z along the axis of Vzz. These counts move charge from anions to cations, so they compare only between sites with like neighbours, and to about 0.03 electron. A positive imbalance makes Vzz more positive, but uneven p orbitals, which aren't counted, often outweigh it.", "The gradient at Pt is what is left of large parts that cancel.", "The gradient at Ni is less sure than the known error says. In our repeats of gradients over 0.3 × 10²¹ V/m² that passed our other checks, our DFT code's and VASP's sizes differed by over a quarter at 17 of 48 sites of Ni, against 4% of the sites of most other elements.", "At La1, La2, Ni and Rh, a coarser mesh of k-points may change the gradient by up to a quarter, or by 0.04 × 10²¹ V/m² where it is small."]}, "run_times": {"this_property": ["Our DFT code, r²SCAN single point with electric field gradients (24 atoms, 432 k-points, spin-polarised): 5.0 min on 16 vCPUs (Intel Xeon).", "Our DFT code, r²SCAN single point with electric field gradients on a coarser k-mesh as a check (24 atoms, 256 k-points, spin-polarised): 65 s on 16 vCPUs (Intel Xeon).", "Our DFT code, r²SCAN single point (24 atoms, 256 k-points, spin-polarised): 65 s on 16 vCPUs (AMD EPYC).", "Together these used 1.9 vCPU-hours."]}}